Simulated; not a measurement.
{"material": "amorphous SiO₂/largely crystalline HfO₂ with an oxide layer of 50% Lu and 50% Nb, at 3.6×10¹⁴ cations/cm²", "family": "thinner and thicker dipole layers between amorphous silica and largely crystalline hafnia", "design": {"dopant": "Lu", "codopant": "Nb", "share": 50, "cations": 4}, "added_cations_1e14_per_cm2": {"Lu": 1.81, "Nb": 1.81}, "method": "Learned potentials made this structure. NEP89 quenched the two films, and PET-MAD relaxed them, and then, with every mass set to 25 u, melted the middle of the stack at 5000 K, held it at 3200 K for 4.5 ps, cooled it to 1400 K in 9 ps and then to 100 K, and relaxed it. r²SCAN at 500 eV (PAW, Γ point, dipole correction) then relaxed it for up to 12 steps, towards 0.12 eV/Å. Atoms tagged 0 stayed where the potentials put them, and those tagged 2 moved as one body. The undoped stacks' and crystalline oxides' values were calculated beforehand in the DFT code, with the same PAW files. A threshold shift is the vacuum step of a blank, which is the same stack with a layer of HfO₂, less this stack's. The blank's layer has as many cations as this one. What HSE06 adds to the blank is taken from a blank with eight. No cell was tested for whether bonds still join the silica to the hafnia.", "check_against_measurements": "At this dose the method failed its check. With La, Al and Y, mean shifts from the blank were 0.165 V off, where predicting no shift gives 0.166, though the three came out in the measured order. From the stack with no layer, which wasn't the check's zero, they were 0.05 V off. The measured values were interpolated or scaled from other doses, and the other elements and quantities are unchecked at this one. No measured shift was compared for Lu. No measured shift was compared for Nb.", "limits": "There is no silicon channel, gate metal or fixed charge, and the layer was put at the interface by hand. The potentials have no explicit long-range electrostatics. PET-MAD's energies favour large dipoles more than r²SCAN's do, so it probably exaggerates differences between layers. The slab's free faces can set its gap. The melt's height is fixed by an assumed volume for each oxide, which the added thickness mostly repeats.", "note": "This is one small glass. Its step scatters from glass to glass by 0.6 to 1.2 V, depending on the layer, so only the mean of many is a prediction. A state's shares are as the DFT code divides it among the atoms, and another division would give other shares.", "zero_of_the_shifts": "The blank only adds HfO₂ to HfO₂, which should shift nothing, yet its vacuum step lies 0.21 ± 0.05 V from that of the stack with no layer, for an unknown cause. So the zero of these shifts is unsure by about that much, and those from the blank were mostly more negative than the measured ones. This layer's mean shift is negative from the blank and positive from the stack with no layer, so the calculation doesn't show which way it moves a threshold.", "threshold_shift_of_all_cells_V": {"mean": -0.045, "standard_error": 0.076, "cells": 127, "mean_from_the_stack_with_no_layer": 0.175}, "r2SCAN": {"vacuum_step_hafnia_less_silica_eV": -1.735, "slab_gap_eV": 3.722, "highest_filled_state_shares": {"O": 0.92, "Si": 0.02, "Hf": 0.02, "Lu": 0.03, "Nb": 0.0}, "lowest_empty_state_shares": {"O": 0.35, "Si": 0.01, "Hf": 0.1, "Lu": 0.01, "Nb": 0.54}, "threshold_shift_V": -0.159, "largest_force_left_eV_per_angstrom": 1.352, "dopants": {"Lu": {"effective_coordination_number": 5.22, "oxygen_bond_angstrom": 2.221, "share_of_its_oxygens_on_Si": 0.09, "share_of_its_oxygens_on_Hf": 0.82}, "Nb": {"effective_coordination_number": 4.72, "oxygen_bond_angstrom": 1.923, "share_of_its_oxygens_on_Si": 0.3, "share_of_its_oxygens_on_Hf": 0.6}}, "Si_O_Si_bridges": 44, "oxygens_on_one_Si": 8, "O_O_bonds": 0}, "structure_from_the_learned_potentials": {"cell_angstrom": [10.5, 10.5, 28.0], "elements": "O O O Si O Si O Si O O O Si Si O Si O Si O O Si O O O Si Si O O O Si Si O Si O Si O Si O Si O Si O O Si O Si O O O O Si O O O O O O O O O O Si O Si O Si O O O O O Si O O O O O Hf O Hf Hf Hf Hf O O O O Hf O O Hf O O Hf O O Hf O O Hf O O O Hf O O O O Hf O Hf Hf O O O Hf O Hf O Hf O Hf O O Hf O O O O O O O O O O Hf Hf O Hf O Hf O O Hf O O O O O O O Lu Nb O O Lu Nb", "tags": "000101100101110000010110110111000110101010011011010010101100001101010001111121112211212122222212221121112121221222111212111222212112112122122112111111111111", "positions_angstrom": [[5.747, 2.725, 7.64], [1.735, 3.892, 5.671], [0.318, 4.396, 7.818], [6.591, 2.73, 9.038], [6.294, 5.914, 7.5], [4.136, 5.916, 13.201], [0.983, 4.185, 10.49], [0.259, 4.372, 6.191], [9.318, 0.576, 5.41], [7.6, 6.28, 12.473], [5.131, 6.697, 5.404], [9.629, 9.254, 11.246], [0.416, 5.145, 9.248], [9.47, 2.915, 11.79], [8.843, 1.992, 6.07], [10.344, 5.91, 5.787], [7.461, 5.685, 8.602], [9.013, 8.357, 6.05], [1.593, 8.544, 7.774], [6.813, 10.336, 10.158], [6.5, 4.325, 5.449], [5.835, 9.258, 9.421], [9.919, 0.076, 12.18], [5.953, 2.95, 6.051], [1.533, 8.139, 9.343], [5.818, 8.166, 11.718], [3.918, 0.04, 8.637], [9.448, 5.231, 10.036], [9.108, 6.63, 12.992], [4.307, 8.99, 8.938], [9.634, 3.344, 5.58], [9.035, 6.769, 6.252], [1.346, 0.962, 8.442], [10.044, 4.36, 11.322], [4.296, 2.253, 12.497], [6.416, 5.857, 5.871], [0.381, 8.918, 10.205], [2.049, 9.017, 6.291], [7.152, 1.178, 9.249], [10.226, 0.905, 8.473], [6.889, 6.433, 9.937], [4.352, 7.884, 7.743], [3.193, 3.701, 6.4], [1.212, 6.544, 9.286], [6.392, 6.661, 11.464], [0.735, 9.336, 5.434], [3.066, 8.448, 9.913], [5.129, 5.71, 11.924], [9.304, 1.963, 7.639], [5.74, 2.086, 11.827], [8.743, 6.346, 7.824], [9.842, 10.011, 7.746], [9.254, 6.705, 14.552], [4.4, 3.028, 5.486], [8.199, 9.546, 10.494], [3.531, 5.275, 6.88], [5.738, 2.904, 10.414], [1.285, 1.902, 12.106], [7.236, 1.981, 5.735], [2.794, 10.474, 6.399], [9.833, 9.723, 6.146], [7.792, 6.409, 5.296], [10.328, 1.522, 11.55], [6.838, 2.599, 12.892], [3.943, 6.858, 6.507], [9.963, 1.22, 10.004], [7.516, 4.09, 8.919], [9.542, 7.977, 12.204], [2.828, 7.73, 5.693], [3.059, 2.506, 7.522], [2.815, 0.906, 7.751], [6.004, 0.454, 11.494], [2.209, 7.948, 19.084], [6.488, 3.967, 16.154], [9.543, 0.46, 18.488], [2.294, 4.846, 18.805], [0.509, 5.601, 22.273], [4.233, 4.372, 17.104], [5.378, 2.423, 17.461], [9.576, 1.593, 16.737], [2.26, 8.265, 21.169], [7.508, 5.602, 22.273], [0.552, 0.207, 16.358], [9.046, 3.272, 15.486], [7.51, 6.854, 20.69], [2.258, 2.614, 15.059], [9.258, 8.265, 21.171], [3.391, 2.034, 17.352], [7.507, 4.13, 20.886], [5.756, 3.014, 21.175], [0.508, 9.38, 20.886], [9.257, 4.454, 22.701], [7.51, 0.349, 22.279], [7.506, 1.603, 20.698], [7.618, 1.785, 17.647], [0.509, 0.348, 22.28], [5.763, 9.702, 22.701], [2.258, 4.452, 22.703], [2.099, 3.655, 16.953], [0.451, 2.788, 17.514], [7.511, 9.383, 20.882], [5.884, 8.405, 19.109], [7.663, 7.256, 18.371], [5.583, 1.544, 15.533], [5.753, 1.646, 22.652], [9.296, 5.95, 18.193], [2.257, 6.894, 22.641], [0.814, 6.398, 18.387], [5.758, 6.897, 22.643], [4.007, 5.601, 22.271], [2.615, 2.907, 13.146], [4.005, 4.128, 20.883], [9.256, 9.7, 22.704], [9.26, 1.644, 22.652], [0.578, 9.586, 18.126], [9.153, 8.481, 19.149], [4.051, 8.806, 18.168], [2.256, 1.642, 22.654], [7.273, 2.539, 14.809], [5.756, 4.456, 22.697], [6.36, 10.192, 15.996], [5.628, 0.411, 18.116], [0.466, 7.914, 17.176], [2.256, 3.011, 21.178], [0.508, 6.853, 20.688], [4.009, 6.854, 20.688], [2.261, 9.699, 22.699], [7.275, 6.656, 16.385], [9.261, 6.895, 22.645], [7.54, 9.222, 17.3], [4.41, 9.456, 16.317], [0.508, 1.601, 20.696], [0.965, 5.327, 16.598], [2.932, 4.859, 13.118], [9.256, 3.014, 21.177], [4.328, 5.226, 18.988], [4.005, 1.602, 20.696], [5.761, 8.265, 21.169], [4.235, 6.872, 17.428], [4.011, 0.349, 22.279], [4.013, 9.381, 20.885], [5.472, 3.424, 19.161], [7.569, 0.081, 18.84], [0.508, 4.128, 20.886], [3.671, 7.494, 13.296], [6.127, 9.101, 14.318], [2.502, 10.14, 17.986], [10.071, 5.35, 12.572], [8.077, 0.769, 15.246], [4.966, 5.77, 14.611], [9.359, 5.355, 16.072], [5.644, 5.73, 16.379], [6.209, 5.768, 18.451], [3.585, 10.329, 13.7], [2.76, 0.495, 15.987], [4.743, 9.05, 13.136]]}, "structure_after_r2SCAN": {"cell_angstrom": [10.5, 10.5, 28.0], "elements": "O O O Si O Si O Si O O O Si Si O Si O Si O O Si O O O Si Si O O O Si Si O Si O Si O Si O Si O Si O O Si O Si O O O O Si O O O O O O O O O O Si O Si O Si O O O O O Si O O O O O Hf O Hf Hf Hf Hf O O O O Hf O O Hf O O Hf O O Hf O O Hf O O O Hf O O O O Hf O Hf Hf O O O Hf O Hf O Hf O Hf O O Hf O O O O O O O O O O Hf Hf O Hf O Hf O O Hf O O O O O O O Lu Nb O O Lu Nb", "tags": "000101100101110000010110110111000110101010011011010010101100001101010001111121112211212122222212221121112121221222111212111222212112112122122112111111111111", "positions_angstrom": [[5.747, 2.725, 7.64], [1.735, 3.892, 5.671], [0.318, 4.396, 7.818], [6.644, 2.686, 9.006], [6.294, 5.914, 7.5], [4.32, 5.381, 13.193], [1.117, 4.163, 10.476], [0.259, 4.372, 6.191], [9.318, 0.576, 5.41], [7.647, 6.271, 12.554], [5.131, 6.697, 5.404], [9.677, 9.175, 11.201], [0.468, 5.102, 9.259], [9.791, 2.826, 11.948], [8.843, 1.992, 6.07], [10.344, 5.91, 5.787], [7.461, 5.685, 8.602], [9.013, 8.357, 6.05], [1.593, 8.544, 7.774], [6.942, 10.286, 10.045], [6.5, 4.325, 5.449], [5.854, 9.223, 9.442], [9.981, -0.005, 12.134], [5.953, 2.95, 6.051], [1.575, 8.107, 9.33], [5.608, 7.898, 11.796], [3.918, 0.04, 8.637], [9.524, 5.109, 10.087], [9.186, 6.594, 13.024], [4.323, 8.988, 8.948], [9.634, 3.344, 5.58], [9.035, 6.769, 6.252], [1.346, 0.962, 8.442], [10.208, 4.29, 11.364], [4.576, 1.929, 12.552], [6.416, 5.857, 5.871], [0.442, 8.898, 10.186], [2.049, 9.017, 6.291], [7.2, 1.111, 9.082], [10.226, 0.905, 8.473], [6.951, 6.414, 9.971], [4.352, 7.884, 7.743], [3.193, 3.701, 6.4], [1.225, 6.52, 9.268], [6.425, 6.499, 11.5], [0.735, 9.336, 5.434], [3.089, 8.418, 9.901], [5.276, 5.377, 11.88], [9.304, 1.963, 7.639], [6.001, 1.945, 11.816], [8.743, 6.346, 7.824], [9.842, 10.011, 7.746], [9.504, 6.707, 14.568], [4.4, 3.028, 5.486], [8.302, 9.444, 10.361], [3.531, 5.275, 6.88], [5.872, 2.797, 10.432], [1.562, 1.569, 11.786], [7.236, 1.981, 5.735], [2.794, 10.474, 6.399], [9.833, 9.723, 6.146], [7.792, 6.409, 5.296], [10.482, 1.398, 11.489], [7.102, 2.507, 12.855], [3.943, 6.858, 6.507], [9.901, 1.242, 9.985], [7.516, 4.09, 8.919], [9.597, 7.902, 12.156], [2.828, 7.73, 5.693], [3.059, 2.506, 7.522], [2.815, 0.906, 7.751], [6.381, 0.399, 11.447], [2.552, 7.257, 18.888], [6.741, 3.212, 16.118], [9.846, -0.279, 18.307], [2.618, 4.136, 18.682], [0.869, 4.857, 22.09], [4.507, 3.688, 16.966], [5.677, 1.648, 17.263], [9.883, 0.96, 16.628], [2.62, 7.521, 20.985], [7.868, 4.858, 22.09], [0.839, -0.425, 16.194], [9.356, 2.806, 15.457], [7.87, 6.11, 20.506], [2.419, 1.999, 14.92], [9.618, 7.521, 20.988], [3.7, 1.32, 17.1], [7.867, 3.386, 20.702], [6.116, 2.27, 20.992], [0.868, 8.636, 20.702], [9.617, 3.71, 22.517], [7.87, -0.395, 22.096], [7.866, 0.859, 20.514], [7.849, 0.88, 17.429], [0.869, -0.396, 22.096], [6.123, 8.958, 22.517], [2.618, 3.708, 22.519], [2.394, 2.976, 16.818], [0.778, 2.111, 17.455], [7.871, 8.638, 20.699], [6.317, 7.746, 18.918], [8.01, 6.467, 18.182], [5.997, 0.903, 15.312], [6.113, 0.902, 22.468], [9.69, 5.262, 17.975], [2.617, 6.15, 22.457], [1.214, 5.718, 18.238], [6.118, 6.153, 22.46], [4.367, 4.857, 22.088], [2.808, 2.426, 13.042], [4.365, 3.384, 20.7], [9.616, 8.956, 22.52], [9.62, 0.9, 22.468], [0.92, 8.881, 17.908], [9.435, 7.795, 18.966], [4.523, 8.226, 17.783], [2.616, 0.898, 22.47], [7.644, 2.043, 14.688], [6.116, 3.712, 22.514], [6.923, 9.628, 15.732], [5.865, -0.478, 17.802], [0.749, 7.214, 16.991], [2.616, 2.267, 20.995], [0.868, 6.109, 20.504], [4.369, 6.11, 20.504], [2.621, 8.955, 22.515], [7.636, 5.798, 16.227], [9.621, 6.151, 22.462], [7.913, 8.424, 17.027], [4.773, 8.727, 15.821], [0.868, 0.857, 20.513], [1.396, 4.692, 16.411], [3.082, 4.367, 13.06], [9.616, 2.269, 20.994], [4.674, 4.475, 18.846], [4.365, 0.858, 20.512], [6.121, 7.521, 20.986], [4.663, 6.238, 17.178], [4.371, -0.395, 22.095], [4.373, 8.637, 20.701], [5.805, 2.66, 18.967], [7.901, -0.851, 18.646], [0.868, 3.384, 20.702], [3.817, 6.887, 13.552], [6.643, 8.655, 14.048], [2.878, 9.369, 17.638], [10.132, 5.296, 12.601], [8.546, 0.262, 15.024], [5.266, 5.019, 14.477], [9.834, 4.978, 15.764], [5.939, 4.999, 16.233], [6.517, 5.066, 18.352], [3.685, 9.86, 13.678], [2.989, -0.143, 15.705], [4.84, 8.495, 13.488]]}, "run_times": ["melt and quench of 2 cells with the learned potential PET-MAD, 64 runs (156 atoms): 2,317 to 8,830 s each on 4 vCPUs (AMD EPYC, Intel Xeon).", "r²SCAN relaxation, 128 runs (156 atoms): 82 to 700 s each on 16 vCPUs (AMD EPYC, Intel Xeon).", "HSE06 single point, 4 runs (156 atoms): 394 to 645 s each on 16 vCPUs (AMD EPYC, Intel Xeon)."]}